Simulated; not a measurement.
{"formula": "ScTiNb", "space_group": "P4/nmm", "property": "magnetocrystalline anisotropy and orbital moments", "method": {"name": "r²SCAN with spin–orbit coupling, in the projected form, by second variation, summed by tetrahedra", "program": "dft", "known_error": "On 20 ferromagnetic metals in our tests, given their measured structures and orders, it had the measured easy direction for 16 and the anisotropy constant within a factor of two for 10, but another order can reverse its sign. r²SCAN has no unique form for spins that can tilt. On 60 random magnets with small cells, in the DFT code but with smearing, older PAW data and coarser k-meshes, the spin–orbit part in its multicollinear form, which we trust less, differed from the projected form's by a median of 21%, and had the other sign for 6. In the projected form, second variation came within 10% of self-consistent runs for 56 of the 58 of those that had both."}, "notes": ["In the calculated order, spins are opposed in all of the Ti–Ti pairs at 3.35 Å and in none at 4.74 Å. The real crystal's pattern can be another.", "The anisotropy is for 0 K, and includes the dipolar energy. We haven't tested the orbital moments against measurements.", "The remaining notes are on the crystal's structure and ground state.", "r²SCAN can give a metal moments that are too large, or that the real one lacks, and can choose the wrong order."], "caution": "Some of these results are doubtful; see the notes after them.", "structure": {"origin_choice": 2, "cell": {"a": 3.35, "c": 10.865}, "sites": [["Sc", "2c", 0.25, 0.25, 0.1123], ["Ti", "2c", 0.25, 0.25, 0.713], ["Nb", "2c", 0.25, 0.25, 0.4274]], "relaxed_in": "r²SCAN", "starting_structure": "a calculated one from the Alexandria database"}, "values": {"anisotropy_constant_MJ_per_m3": 0.013, "anisotropy_energy_meV_per_magnetic_atom": 0.0049, "easy_axis": "c", "hard_axis": "[110]", "direction_is_clear_of_the_k_point_error": false, "orbital_moments_μB": {"spins along c": {"Ti": -0.026, "Nb": -0.004}, "spins along [1 −1 0]": {"Ti": -0.023, "Nb": -0.003}}}, "ground_state": {"method": "r²SCAN", "program": "dft", "energy_above_hull_meV_per_atom": 62, "magnetic_order": "antiferromagnetic"}, "notes_on_the_results": {"notes": ["Spin–orbit coupling is added to the collinear state by second variation. In r²SCAN the spin moments within atomic spheres are Ti ±0.96, Nb ±0.15 μB.", "The easiest direction comes out as c. Spins along [1 −1 0] cost 0.0049 meV per magnetic atom more, and along [110], the hardest, 0.0239. The barrier between the first two is K = 0.0129 MJ/m³, to within about 0.0070 from the k-points and how they are summed. K is too near its error, so which direction is easier isn't settled. The order has less symmetry than the crystal, and these directions are for one of its domains.", "In meV per magnetic atom, the energy along [1 −1 0] less that along c is made of +0.0023 from spin–orbit coupling in second variation with smearing, −0.0003 from removing the smearing and +0.0029 from the dipolar fields between the atoms (without a sample's shape). Half the change in each element's spin–orbit energy is Sc −0.0050, Ti +0.0050, Nb +0.0038. That splits what two elements cause together equally between them, and would add up to the first part if second order were exact. Here the shares add up to +0.0038, which is far from it, so they are at best a rough guide to which element causes the anisotropy.", "Orbital moments are means over a site's atoms, projected on orthogonalised (Löwdin) atomic orbitals, in second variation, and positive where parallel to the atom's spin.", "The elements' parts nearly cancel, so second variation may be far off a self-consistent result.", "The dipolar part is summed over the spin density of the run without spin–orbit coupling. It leaves out each atom's field on itself, taking an atom to be all the points that lie nearest to it. With touching spheres as the atoms, it would be +0.0032 meV per magnetic atom, in place of +0.0029.", "In its projected form, r²SCAN sees the spin density only along the direction that is being tested, so a tilt of the spins away from that direction has no exchange field.", "The finest k-mesh has 1,280 points. The directions' energies are summed on it by tetrahedra, which have no smearing but converge more slowly with the k-mesh. The density, the spin and orbital moments and the elements' shares have a Gaussian smearing of 0.1 eV. The PAW data and the cutoff, of 396 eV, are the defaults of the DFT code.", "The remaining notes are on the crystal's structure and ground state.", "In its magnetic order, a distortion strains the crystal by up to 0.4%, which is averaged out in the structure that is given."]}, "run_times": {"this_property": ["r²SCAN single point (12 atoms, 160 k-points, spin-polarised): 16 s on 4 vCPUs (Intel Xeon).", "NumPy and SciPy, dipolar sum over the spin density: 4 s on 4 vCPUs (Intel Xeon).", "r²SCAN single point with force-theorem magnetic anisotropy, continued from the converged state (12 atoms, 160 k-points, 1,280-point k-mesh for the non-self-consistent bands, spin-polarised): 3.5 min on 4 vCPUs (Intel Xeon).", "Together these used 15 vCPU-minutes."]}}